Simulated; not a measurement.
{"formula": "DyCu2In", "space_group": "Fm-3m", "property": "phonon-limited electrical resistivity", "method": {"name": "Harmonic phonons and their coupling to the electrons by linear response in r²SCAN, without spin–orbit coupling, and then the Boltzmann equation, whose result our own script scales to the converged plasma energy", "program": "our DFT code", "known_error": "In our tests it gave 0.35 to 1.6 times the measured resistivities of 37 compounds, and typically 0.85 times, but no crystal in those tests has 4f moments."}, "notes": ["The mesh of phonons stands for a supercell 14 Å wide. The electrons' smearing of 0.4 eV, with which the phonons were calculated, can hide a weak charge-density wave. For the sums over the Fermi surface, the phonons and their coupling were interpolated onto a much denser mesh.", "The wire is a square one along an edge of the cubic cell, whose walls scatter every electron diffusely. Wires in other directions may differ: in our two tests on cubic metals, they gave up to 7% more in NiAl, and about twice as much in ReO₃.", "The 4f moments of Dy, which would scatter the carriers too, are left out.", "In our tests on 20 superconductors, λ in r²SCAN was typically 1.5 times the value inferred from experiment.", "The remaining notes are on the crystal's structure and ground state.", "Dy is calculated as trivalent, with its 4f electrons held in the core, so their moment and levels are left out. Its PAW file is pslibrary's, regenerated with an added f projector that was set by agreement with VASP."], "caution": "Some of these results are doubtful; see the notes after them.", "structure": {"cell": {"a": 6.571}, "sites": [["Dy", "4a", 0, 0, 0], ["Cu", "8c", 0.25, 0.25, 0.25], ["In", "4b", 0.5, 0.5, 0.5]], "relaxed_in": "r²SCAN", "starting_structure": "a measured one from the Crystallography Open Database"}, "values": {"resistivity_300K_microohm_cm": 17, "resistivity_rise_300K_percent_per_K": 0.35, "resistivity_77K_microohm_cm": 3.3, "resistivity_of_8nm_wire_along_best_of_three_axes_300K_microohm_cm": 30, "current_weighted_mean_free_path_300K_nm": 9.4, "drude_lifetime_300K_fs": 12, "electronic_thermal_conductivity_by_wiedemann_franz_300K_W_per_m_K": 44, "plasma_energy_eV": 5.0, "root_mean_square_fermi_speed_1e6_m_per_s": 0.72, "states_of_both_spins_at_fermi_level_per_eV_per_atom": 0.34, "electron_phonon_coupling_lambda": 0.34, "transport_electron_phonon_coupling": 0.36, "phonon_energy_below_which_half_of_the_transport_coupling_lies_meV": 10, "phonon_energy_below_which_half_of_the_resistivity_at_77K_lies_meV": 8.9}, "ground_state": {"method": "r²SCAN", "program": "our DFT code", "energy_above_hull_meV_per_atom": 30, "magnetic_order_without_4f_moments": "none"}, "notes_on_the_results": {"notes": ["In μΩ cm, the resistivity is 1207 times the transport coupling, λ_tr, over the square of the plasma energy in eV, times 0.98 for how fully 300 K excites the phonons, and times 1.00 for the rest: the current favours the states that scatter least, and the bands change within kT of the Fermi level. The rise with temperature and the value at 77 K are by Ziman's formula, which at 77 K lay 10 to 80% above the full Boltzmann equation in our tests.", "The mean free path isn't scaled to the converged plasma energy, and its convergence with the mesh for the Fermi surface wasn't checked. With an eighth of the points on the mesh for the Fermi surface, the resistivity comes out within 1%, and the wire's differs by 1%. The full mesh's density of states is within 3% of the converged one. The phonons' own mesh wasn't refined. The phonons were calculated directly at none of the wavevectors that would double the primitive cell, so an instability there could be missed."]}, "run_times": {"this_property": ["Our DFT code, r²SCAN single point (4 atoms, 5×5×5 k-mesh): 6 s on 4 vCPUs (Intel Xeon).", "Our DFT code, r²SCAN relaxation, 2 runs (4 atoms, 2 steps): 8 s (8×8×8 k-mesh) and 14 s (14×14×14 k-mesh) on 4 vCPUs (Intel Xeon).", "Our DFT code, r²SCAN DFPT electron–phonon coupling with its ground state, Boltzmann resistivity and Eliashberg equations (4 atoms, 9×9×9 k-mesh, 3×3×3 q-mesh, 22×22×22 fine k- and q-mesh): 15 min on 16 vCPUs (Intel Xeon).", "Together these used 4.1 vCPU-hours."]}}